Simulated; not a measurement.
{"formula": "Ga2SeS2", "space_group": "I4_1md", "property": "lattice thermal conductivity", "of": {"temperature_K": 600}, "method": {"name": "the phonons' Boltzmann equation with three-phonon, four-phonon and isotope scattering, and wave-like tunnelling between branches, on forces from r²SCAN+rVV10", "program": "The DFT code, phono3py 4.13 and FourPhonon 1.3, with our own scripts for the force constants", "known_error": "In our test of r²SCAN near 300 K on 44 crystals that are bonded in three dimensions, it lay typically 13% above single crystals' measured values and 50% above polycrystals', and one in ten was off by a factor of 2."}, "notes": ["The crystal is taken as perfectly ordered, and any mixing of its elements on one kind of site, as in a solid solution, would usually lower the conductivity, and greatly if their masses differ widely.", "The conductivity is a mean over directions, for the perfect lattice as it is at 0 K, whether or not that survives to this temperature.", "The force constants were fitted to the forces in 128 randomly displaced supercells, with Born charges found by perturbation theory with r²SCAN.", "The strongest bonds set the cubic forces' share, which says little of a loosely held atom.", "The carriers' medians are weighted by the heat that each mode carries, and that of the free path needn't be the product of the other two. These medians follow whichever modes still carry the heat, so more scattering can raise them.", "Branches are counted from the lowest at each wavevector.", "The phonons' mesh has 810 wavevectors, and a listed mode's share of the heat is that of all its equivalent wavevectors together. The modes nearest Γ also stand for the longer waves that the mesh misses, so their shares, and those of the lowest frequencies, depend on the mesh. The four-phonon rates are sampled at random, so the lifetime and share of a mode that is scattered mostly that way can be far off.", "Tunnelling between branches is in the conductivity, and is left out of the shares of the heat and of the medians.", "Wavevectors q are in the reciprocal axes of the conventional cell.", "The remaining notes are on the crystal's structure and ground state.", "The gap in r²SCAN+rVV10 is typically 20 to 30% too narrow, by our tests."], "structure": {"cell": {"a": 6.854, "c": 10.354}, "sites": [["Ga", "8b", 0, 0.2292, 0], ["Se", "4a", 0, 0, 0.6108], ["S", "8b", 0, 0.252, 0.2198]], "relaxed_in": "r²SCAN+rVV10", "starting_structure": "a calculated one from the Open Quantum Materials Database"}, "values": {"conductivity_W_per_m_K": 1.9, "conductivity_by_axis_W_per_m_K": {"a": 1.9, "b": 1.9, "c": 1.8}, "isotopically_pure_conductivity_W_per_m_K": 1.9, "conductivity_in_100_nm_grains_W_per_m_K": 1.2, "conductivity_by_axis_within_one_100_nm_grain_W_per_m_K": {"a": 1.3, "b": 1.3, "c": 1.0}, "frequency_below_which_heat_is_carried_in_100_nm_grains_cm-1": {"50%": 40, "90%": 189}, "percent_of_heat_by_the_lowest_three_branches_in_100_nm_grains": 60, "lattice_thermal_diffusivity_mm2_per_s": 1.1, "isochoric_heat_capacity_MJ_per_m3_K": 1.66, "heat_carriers": {"median_free_path_nm": 66, "median_speed_km_per_s": 2.2, "median_lifetime_ps": 21, "percent_of_heat_capacity_that_carries_half_the_heat": 0.31}, "frequency_below_which_heat_is_carried_cm-1": {"50%": 29, "90%": 160}, "percent_of_heat_by_frequency_cm-1": {"0 to 20": 16, "20 to 40": 52, "40 to 60": 8, "60 to 80": 5, "80 to 100": 4, "100 to 120": 1, "120 to 140": 2, "140 to 160": 2, "160 to 180": 3, "180 to 200": 3, "over 200": 4}, "percent_of_heat_by_branch": {"1": 20, "2": 32, "3": 23, "4": 2, "5": 3, "6": 2, "7 to 30": 18}, "modes_that_carry_the_most_heat": [{"branch": 3, "at": "q = (1/9, 0, 0)", "equivalent_wavevectors": 4, "frequency_cm-1": 24, "speed_km_per_s": 4.2, "lifetime_ps": 55, "percent_of_heat": 7.8}, {"branch": 2, "at": "q = (1/9, 0, 1/5)", "equivalent_wavevectors": 8, "frequency_cm-1": 22, "speed_km_per_s": 2.5, "lifetime_ps": 62, "percent_of_heat": 6.1}, {"branch": 2, "at": "q = (1/9, 0, 0)", "equivalent_wavevectors": 4, "frequency_cm-1": 14, "speed_km_per_s": 2.5, "lifetime_ps": 99, "percent_of_heat": 5.2}, {"branch": 3, "at": "q = (0, 0, 1/5)", "equivalent_wavevectors": 2, "frequency_cm-1": 25, "speed_km_per_s": 3.7, "lifetime_ps": 73, "percent_of_heat": 5.2}, {"branch": 3, "at": "q = (1/9, 0, 1/5)", "equivalent_wavevectors": 8, "frequency_cm-1": 32, "speed_km_per_s": 3.3, "lifetime_ps": 20, "percent_of_heat": 3.6}, {"branch": 1, "at": "q = (1/9, 1/9, 1/5)", "equivalent_wavevectors": 8, "frequency_cm-1": 23, "speed_km_per_s": 2.2, "lifetime_ps": 49, "percent_of_heat": 3.4}, {"branch": 2, "at": "q = (1/9, 1/9, 1/5)", "equivalent_wavevectors": 8, "frequency_cm-1": 26, "speed_km_per_s": 2.4, "lifetime_ps": 40, "percent_of_heat": 3.2}, {"branch": 1, "at": "q = (1/9, 0, 0)", "equivalent_wavevectors": 4, "frequency_cm-1": 10, "speed_km_per_s": 1.8, "lifetime_ps": 100, "percent_of_heat": 2.8}], "heat_capacity_weighted_anharmonic_linewidth_percent_of_frequency": 3.3, "that_linewidth_without_four_phonon_scattering_percent": 2.0, "cubic_forces_at_classical_thermal_displacements_percent_of_harmonic": 25, "four_phonon_percent_of_heat_carrying_phonons_scattering": 30, "tunnelling_percent_of_conductivity": 8}, "ground_state": {"method": "r²SCAN+rVV10", "program": "dft", "energy_above_hull_meV_per_atom": 9, "magnetic_order": "none"}, "notes_on_the_results": {"notes": ["The conductivity would be 50% higher without four-phonon scattering, and unchanged in the relaxation-time approximation.", "Our own correction for the longest sound waves, which phono3py's mesh samples poorly, gives 17% of the conductivity.", "The grains' walls are taken to scatter every phonon. The conductivity in grains includes 0.15 W/(m K) of tunnelling, which was calculated again with the walls' scattering added to the modes' widths. The values by axis within one grain include tunnelling.", "Tunnelling isn't calculated again for the mean values without four-phonon scattering and with one isotope of each element, but is held at 0.15 W/(m K).", "By the fitted force constants, the lowest optical mode at Γ is 61 cm⁻¹, moving the atoms mostly perpendicular to c, with 85% of its kinetic energy on Se and 10% on Ga; and the lowest mode of the waves that double the cell, at q = (1/2, 0, 1/2), is 34 cm⁻¹, moving the atoms mostly perpendicular to c, with 42% of its kinetic energy on Se, 40% on Ga and 18% on S. Under 40 cm⁻¹ the fit can be off by tens of cm⁻¹, and can hide a weak instability. A mode can be low because its atoms are heavy, so these shares needn't show which atom is held most loosely.", "A separate calculation of its harmonic spectrum, by frozen waves, found no imaginary mode at its own wavevectors."]}, "run_times": {"this_property": ["Drawing of randomly displaced supercells: 1 s on 4 vCPUs (AMD EPYC).", "r²SCAN+rVV10 single point, 132 runs: from 7 s (30 atoms, 9 k-points) to 25 s (50 atoms, 12 k-points) on 16 vCPUs (AMD EPYC), summing to 29 min.", "r²SCAN DFPT permittivity and Born charges with their ground state (10 atoms, 75 k-points, further k-points of its own for the field's response): 14 s on 16 vCPUs (AMD EPYC).", "phono3py and FourPhonon, phonon Boltzmann transport with three-phonon scattering and randomly sampled four-phonon processes, after a fit of force constants to given forces (10 atoms, 810 three-phonon q-points): 3.7 min on 16 vCPUs (AMD EPYC).", "Together these used 8.7 vCPU-hours."]}}